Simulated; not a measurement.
{"formula": "Tl2Mg2Mo3O12", "space_group": "P2_13", "property": "orbital make-up of the electronic states", "method": {"name": "r²SCAN, with Löwdin's projections of the states", "program": "our DFT code", "known_error": "In our tests on 61 crystals, our DFT code and VASP agreed within 0.05 eV on a centre and 1 point on a share nine times in ten, but another choice of orbitals often changes a share by 10 to 60% of itself, and typically moves a centre by 0.1 eV, or by 0.3 for an early metal's d and 0.7 for a metal's p."}, "notes": ["Our DFT code projects the states on free atoms' orbitals, made orthogonal by Löwdin's method, and our own script averages over energy, so counts and shares are approximate.", "A shell's centre is the mean energy of the middle 80% of its filled states, over all its element's atoms, and its marks are the means around their 10% and 90% points. Its count includes its share of the bonds, so a formally empty shell has one too.", "What a shell has below the lowest energy that is counted, as in the 2s bands of N, O and F, is left out, so its count can be short.", "Energies are from the valence-band top, and states are counted down to −12 eV, or −17 for Tl 6s. A shell may have gaps between its marks, so its centre is a mean and needn't be a level. Weight in a distant band can pull a mark far out, and the centre too.", "The shares of the highest filled and the lowest empty state are means over any states that are degenerate with them. Those within 0.3 eV can differ, since a flatter band nearby can outweigh that state.", "The rest of the states lies in shells that aren't named, such as most elements' outer s, or in no orbital, as between the atoms. Most metals' empty p shells aren't projected on, so their neighbours' counts and shares take in part of that weight.", "These states are calculated without spin–orbit coupling, which would split Tl 6p.", "The remaining notes are on the crystal's structure and ground state.", "In a wide-gap oxide of Ti, V, Nb, Ta, Mo or W, the gap in r²SCAN is typically 0 to 15% below the measured edge of absorption, by our tests.", "With spin–orbit coupling a gap in r²SCAN is usually too narrow, so it needn't be nearer the real one than the gap without."], "caution": "The crystal's structure or ground state is in some doubt; see the notes after the results.", "values": {"filled_shells": {"Tl 6s": {"electrons_per_atom": 1.9, "centre_eV": -2.63, "lower_mark_eV": -4.5, "upper_mark_eV": -0.5}, "Tl 6p": {"electrons_per_atom": 0.4, "centre_eV": -2.17, "lower_mark_eV": -4.1, "upper_mark_eV": -0.6}, "Mo 4d": {"electrons_per_atom": 3.4, "centre_eV": -3.48, "lower_mark_eV": -4.4, "upper_mark_eV": -2.4}, "O 2p": {"electrons_per_atom": 4.8, "centre_eV": -1.74, "lower_mark_eV": -3.9, "upper_mark_eV": -0.2}}, "shares_within_0.3_eV_of_the_valence_band_top_percent": {"O 2p": 94, "Tl 6s": 3, "the rest": 2}, "shares_within_0.3_eV_of_the_conduction_band_bottom_percent": {"Tl 6p": 41, "Mo 4d": 32, "O 2p": 20, "the rest": 7}, "shares_of_the_highest_filled_state_percent": {"O 2p": 92, "Tl 6s": 5, "Tl 6p": 1, "the rest": 1}, "shares_of_the_lowest_empty_state_percent": {"Tl 6p": 55, "Mo 4d": 22, "O 2p": 15, "Tl 6s": 1, "the rest": 8}}, "structure": {"cell": {"a": 10.764}, "sites": [["Tl", "4a", 0.0806, 0.0806, 0.0806], ["Tl", "4a", 0.3054, 0.3054, 0.3054], ["Mg", "4a", 0.588, 0.588, 0.588], ["Mg", "4a", 0.8637, 0.8637, 0.8637], ["Mo", "12b", 0.0489, 0.7225, 0.1291], ["O", "12b", -0.004, 0.067, 0.3532], ["O", "12b", 0.0215, 0.954, 0.8018], ["O", "12b", 0.0271, 0.7931, 0.2754], ["O", "12b", 0.0753, 0.2047, 0.7309]], "relaxed_in": "r²SCAN", "starting_structure": "a calculated one from the Materials Project"}, "ground_state": {"method": "r²SCAN", "program": "our DFT code", "energy_above_hull_meV_per_atom": 0, "magnetic_order": "none"}, "notes_on_the_results": {"notes": ["The remaining notes are on the crystal's structure and ground state.", "The ground state's band edges weren't searched for again with spin–orbit coupling, so its gap with that may be too wide."]}, "run_times": {"this_property": ["Our DFT code, r²SCAN single point with density of states (76 atoms, 3×3×3 k-mesh, 6×6×6 k-mesh for the density of states): 7.9 min on 16 vCPUs (Intel Xeon)."]}}